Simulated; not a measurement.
{"formula": "KBH4", "space_group": "P4_2/nmc", "property": "electric field gradients and quadrupole couplings", "method": {"name": "r²SCAN", "program": "dft", "known_error": "In our tests on 74 crystals, 83 quadrupole couplings of various elements lay typically 10% from the measured ones, and within 25% four times in five, though small ones can be far off."}, "notes": ["The gradients are for atoms at rest. Vzz is the tensor's principal value of largest size. A coupling is the size of eQVzz/h, for the isotope's tabulated quadrupole moment Q (Stone, IAEA, INDC(NDS)-0833, 2021).", "Our tests had no ²H.", "The remaining notes are on the crystal's structure and ground state.", "The gap in r²SCAN is typically 20 to 30% too narrow, by our tests."], "structure": {"origin_choice": 2, "cell": {"a": 4.676, "c": 6.555}, "sites": [["K", "2a", 0.75, 0.25, 0.75], ["B", "2b", 0.75, 0.25, 0.25], ["H", "8g", 0.25, 0.5362, 0.6423]], "relaxed_in": "r²SCAN", "starting_structure": "a measured one, of the deuterated compound, from the Crystallography Open Database"}, "values": {"sites": {"K": {"Vzz_1e21_V_per_m2": -0.191, "asymmetry": 0.0, "isotope": "39K", "quadrupole_coupling_size_MHz": 0.278, "highest_NQR_line_MHz": 0.139}, "B": {"Vzz_1e21_V_per_m2": 0.0}, "H": {"Vzz_1e21_V_per_m2": 1.79, "asymmetry": 0.0, "isotope": "2H", "quadrupole_coupling_size_MHz": 0.124, "highest_NQR_line_MHz": 0.093}}}, "ground_state": {"method": "r²SCAN", "program": "dft", "energy_above_hull_meV_per_atom": 0, "magnetic_order": "none"}, "notes_on_the_results": {"notes": ["At B, Vzz is under 0.005 in size, and is counted as zero."]}, "run_times": {"this_property": ["r²SCAN single point with electric field gradients (12 atoms, 256 k-points): 5 s on 4 vCPUs (AMD EPYC)."]}}